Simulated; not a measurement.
{"formula": "AgSn3Te4", "space_group": "I4/mmm", "property": "optical response and colour of a metal", "method": {"name": "r²SCAN+rVV10", "program": "dft", "known_error": "In our tests on 21 metals, its reflectance near 633 nm missed the measured one by 4 percentage points in the median, but by 19 to 28 in copper, TiN and AuAl₂, and in an earlier test by 38 in VN."}, "notes": ["The spectrum is that of independent particles, without local fields or spin–orbit coupling. The free electrons' damping isn't calculated, but taken as 0.1 eV. The transitions between bands are smeared by 0.1 eV, and their lifetimes, which would smooth peaks and dips, are left out.", "A reflectance is a flat surface's at normal incidence, and the colour is that of its mirror reflection in daylight. They and ε are means over polarisations. The film is free-standing and has that mean ε, and the sunlight is AM1.5G. The sphere is far smaller than the wavelength, and a value for a range is a mean over photon energy.", "The lowest plasmon is taken as the first energy at which ε₁ rises through zero with an ε₂ under 2, or under 5 if that zero is sharp. The strongest peak of energy loss can lie far higher. Over 8 eV ε₁ often grazes zero, so the plasmon can be many eV wide, and another zero could have counted. Its energy hasn't been tested against measurement."], "structure": {"cell": {"a": 6.176, "c": 12.343}, "sites": [["Ag", "2a", 0, 0, 0], ["Sn", "2b", 0, 0, 0.5], ["Sn", "4d", 0, 0.5, 0.25], ["Te", "4c", 0, 0.5, 0], ["Te", "4e", 0, 0, 0.2457]], "relaxed_in": "r²SCAN+rVV10", "starting_structure": "a calculated one from the Alexandria database"}, "values": {"unscreened_plasma_energy_of_free_electrons_eV": 3.7, "least_unscreened_plasma_energy_over_polarisations_eV": 3.61, "polarisation_of_plasmon_and_onset": "none, as they are those of the mean ε", "lowest_plasmon_eV": 14.89, "interband_onset_eV": null, "reflectance_percent": {"450 nm": 64, "550 nm": 66, "633 nm": 65, "650 nm": 64}, "permittivity_at_633_nm": {"ε1": -2.9, "ε2": 37}, "interband_ε2": {"0.5 eV": 46, "0.75 eV": 19, "1 eV": 17, "1.25 eV": 32, "1.5 eV": 41, "2 eV": 36, "3 eV": 16, "5 eV": 4.0}, "plasmonic_quality_−ε1/ε2_at_633_nm": 0.08, "colour_CIELAB": {"L*": 85, "a*": 0, "b*": 1, "C*": 1}, "sunlight_absorbed_by_an_opaque_piece_percent": 38, "daylight_through_a_10_nm_film_percent": 14, "width_of_hyperbolic_range_eV": 0.0, "absorption_of_a_small_sphere_in_water_um2_per_um3": {"400 to 700 nm": 11, "700 to 1350 nm": 2.9}, "mean_interband_ε2_from_800_to_2500_nm": 28}, "ground_state": {"method": "r²SCAN+rVV10", "program": "dft", "energy_above_hull_meV_per_atom": 27, "magnetic_order": "none"}, "notes_on_the_results": {"notes": ["The free electrons' plasma energy is 3.70 eV (3.7 across c and 3.6 along c). The mean ε₁ first rises through zero at 0.81 eV, but with an ε₂ of 20 that is too damped to count as a plasmon. The lowest zero that is sharp, or has little loss, is the plasmon at 14.89 eV.", "Up to 8 eV, the mean ε₂ of the transitions between bands has local peaks of 44 at 1.6 eV and 5.0 at 6.7 eV. It is already over 1 at 0.3 eV, the lowest energy that is looked at, so no onset is given. A clear window, in which it stays under 1 just above the plasmon, is looked for only where the plasmon lies under 5 eV.", "At 633 nm, by axis, ε is −6.0 + 33i across c and 3.2 + 44i along c.", "Between 0.5 and 5 eV, a small sphere of it in water absorbs with its most prominent peak at 4.84 eV, where its cross-section for each volume is 132 μm² per μm³ and ε is −3.3 + 3.4i. The sphere's plasmon needs ε₁ near −3.5 and a small ε₂.", "From 1.71 eV to 1.99 eV, ε₁ is negative for one polarisation and positive for another. But to count as hyperbolic it has to be larger in size than ε₂ in both, and no such range is 0.05 eV wide. Within that stretch it comes nearest at 1.90 eV, where ε is −5.8 + 35i across c and 7.1 + 41i along c.", "The remaining notes are on the crystal's structure and ground state.", "Another structure of this formula, one from Alexandria in space group P2/c, lies 9 meV per atom below the crystal."]}, "run_times": {"this_property": ["r²SCAN+rVV10 single point with independent-particle optics (8 atoms, 245 k-points, 127 bands, k·p interpolation between the k-points): 1.7 min on 4 vCPUs (Intel Xeon)."]}}